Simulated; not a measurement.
{"formula": "Ag2PS3", "space_group": "P2_1/c", "property": "relaxed structure and formation energy", "method": {"name": "r²SCAN", "program": "dft", "known_error": "On compounds other than oxides and halides in our tests, it missed measured formation enthalpies by 0.06 eV per atom and volumes by 1.6% on average. Its competing phases and elements may have used any of our builds. Put on one zero, their energies agreed within 0.13 meV per atom in nine of ten, but about one magnetic run in fifty ended in another state."}, "notes": ["The hull is built from a list of measured and predicted phases of these elements, in the same method. Most of those were relaxed by a learned potential and then loosely by DFT, which in a few left the potential's cell as it was.", "In our tests the cohesive energies of 22 transition metals missed by 0.4 eV per atom on average, and a compound carries its elements' errors in proportion.", "A label such as Ag1 counts that element's sites, in the structure's order.", "The formation energy is relative to fcc Ag, black P (measured enthalpies usually start from red P or else from white P, which lies higher) and orthorhombic S₈.", "r²SCAN puts Cu's and Ag's filled d levels too high, so such a compound's gap is typically 0.6 to 1.1 eV too narrow, and can close."], "caution": "Some of these results are doubtful; see the notes after them.", "values": {"formation_energy_eV_per_atom": -0.267, "energy_above_hull_meV_per_atom": 0, "cohesive_energy_eV_per_atom": 3.27, "band_gap_eV": 2.29, "gap_is_direct": false, "least_direct_gap_eV": 2.34, "density_g_per_cm3": 4.42, "volume_Å3_per_atom": 21.48, "magnetic_order": "none", "dimensions_of_bonding": 3, "is_polar": false, "nearest_neighbours_Å": {"P–S": 2.02, "Ag–S": 2.48}, "neighbours": {"Ag1": "4 S at 2.52 to 2.70 Å and 1 Ag at 3.20 Å [AgS₄, with angles of 85 to 127°]", "Ag2": "4 S at 2.50 to 2.76 Å and 1 Ag at 3.20 Å [AgS₄, with angles of 92 to 133°]", "Ag3": "4 S (3 at 2.48 to 2.64 and 1 at 3.08 Å) and 1 Ag at 3.08 Å [AgS₄, with angles of 80 to 137°; 1 more S at 3.49 Å]", "Ag4": "5 S (4 at 2.50 to 2.72 and 1 at 3.28 Å) [1 more S at 3.46 Å]", "Ag5": "4 S at 2.53 to 2.66 Å [AgS₄, with angles of 80 to 130°]", "Ag6": "5 S (4 at 2.52 to 2.94 and 1 at 3.38 Å) and 1 Ag at 3.08 Å [1 more S at 3.52 Å]", "P1, P2 and P3": "3 S at 2.02 to 2.06 Å and 1 P at 2.28 to 2.31 Å", "S1, S6 and S8": "1 P at 2.02 to 2.06 Å and 3 Ag at 2.50 to 2.77 Å", "S2 and S7": "1 P at 2.02 to 2.03 Å and 2 Ag at 2.50 to 2.63 Å", "S3": "1 P at 2.05 Å and 4 Ag (3 at 2.53 to 2.76 and 1 at 3.38 Å)", "S4, S5 and S9": "1 P at 2.04 to 2.05 Å and 3 Ag (2 at 2.48 to 2.60 and 1 at 2.94 to 3.28 Å)"}, "shortest_distances_of_other_pairs_Å": {"Ag–P": 3.25}, "lowest_mixture_of_other_formulas": [{"formula": "Ag3PS4", "space_group": "Pmn2_1", "share_of_atoms": 0.889, "formation_energy_eV_per_atom": -0.266, "structure_is_from": "the Materials Project"}, {"formula": "PS", "space_group": "P2_1/c", "share_of_atoms": 0.111, "formation_energy_eV_per_atom": -0.194, "structure_is_by_analogy": true}], "energy_above_that_mixture_meV_per_atom": -9}, "measured": ["The calculation began from the structure of COD 2105370 (Toffoli et al., Acta Crystallographica B, 1982, doi:10.1107/S0567740882003914).", "Measured: volume 20.92 Å³/atom (diffraction)."], "structure": {"cell": {"a": 6.678, "b": 11.585, "c": 20.026, "beta": 93.4}, "sites": [["Ag", "4e", -0.0142, 0.1512, 0.1299], ["Ag", "4e", 0.0379, 0.1231, 0.8852], ["Ag", "4e", 0.0131, 0.5923, 0.1564], ["Ag", "4e", 0.4258, 0.697, 0.4952], ["Ag", "4e", 0.4078, 0.5405, 0.9043], ["Ag", "4e", 0.4151, 0.7086, 0.1997], ["P", "4e", 0.0396, 0.0947, 0.5126], ["P", "4e", 0.3305, 0.5037, 0.7319], ["P", "4e", 0.442, 0.0101, 0.1269], ["S", "4e", 0.0375, 0.6191, 0.8915], ["S", "4e", 0.1573, 0.6467, 0.7322], ["S", "4e", 0.1354, 0.6916, 0.0537], ["S", "4e", 0.1792, 0.1472, 0.2463], ["S", "4e", 0.1979, 0.0226, 0.0609], ["S", "4e", 0.3347, 0.1129, 0.4986], ["S", "4e", 0.3936, 0.6574, 0.3725], ["S", "4e", 0.4108, 0.1428, 0.8881], ["S", "4e", 0.4208, 0.0136, 0.7037]], "relaxed_in": "r²SCAN", "before_relaxation": {"source": "a measured one from the Crystallography Open Database", "space_group": "P2_1/c", "cell": {"a": 6.522, "b": 11.797, "c": 19.616, "beta": 93.58}, "sites": [["Ag", "4e", 0.0228, 0.1661, 0.1251], ["Ag", "4e", 0.0262, 0.1318, 0.8952], ["Ag", "4e", 0.0678, 0.5762, 0.1669], ["Ag", "4e", 0.4166, 0.6939, 0.4906], ["Ag", "4e", 0.4223, 0.554, 0.9059], ["Ag", "4e", 0.4588, 0.7228, 0.2161], ["P", "4e", 0.035, 0.0931, 0.5092], ["P", "4e", 0.3326, 0.515, 0.7311], ["P", "4e", 0.4506, 0.0036, 0.1265], ["S", "4e", 0.0377, 0.6211, 0.893], ["S", "4e", 0.148, 0.6519, 0.7295], ["S", "4e", 0.1567, 0.68, 0.0583], ["S", "4e", 0.1858, 0.1341, 0.249], ["S", "4e", 0.2044, 0.022, 0.058], ["S", "4e", 0.3314, 0.1158, 0.4909], ["S", "4e", 0.3793, 0.6469, 0.368], ["S", "4e", 0.4062, 0.1453, 0.8908], ["S", "4e", 0.4129, 0.0387, 0.7052]]}}, "notes_on_the_results": {"notes": ["DFT reaches this structure both by itself and after a learned potential has taken the relaxation's first steps. No distortion of lower symmetry was looked for, except any that an order of spins or orbitals brings, so the crystal may be unstable against one.", "Its formula gives only the ratio of its atoms. Judged by their distances, some form P2S6 groups.", "The crystal's relaxation moved far from the starting structure.", "Through its 4 to 5 S, each Ag shares edges with 0 to 3 Ag and 0 to 1 P, and corners with 4 to 7 Ag (Ag–S–Ag 77 to 165°) and 3 to 4 P. Through its 3 S, P1 shares corners with 10 Ag. Through their 3 S, P2 and P3 each share an edge with 1 Ag, and corners with 6 Ag.", "The PS in the mixture lies 30 meV per atom below a measured form, which is in space group C2/c (COD 2106562).", "Another structure of this formula, a measured one (COD 2018860) in space group P2_12_12_1, lies 1 meV per atom above the crystal, which counts as a tie, and its volume is about 4% smaller.", "No moments survive from a start with parallel spins.", "The band gap is indirect, from a point near k = (0.15, 0.3, −0.17) to Γ. At their nearest, the two edges' k-points lie 0.22 Å⁻¹ apart. The least direct gap lies at a point near k = (0.1, 0.31, 0.05). Here k is in the reciprocal axes of the conventional cell."]}, "run_times": {"relaxation_and_ground_state": ["The learned potential PET-MAD, first guess at the structure, which DFT may not use (72 atoms): 34 s on 4 vCPUs (AMD EPYC).", "r²SCAN single point, 3 runs (72 atoms): from 60 s (6 k-points, spin-polarised) to 2.1 min (30 k-points) on 4 vCPUs (Intel Xeon 6975P-C), summing to 4.5 min.", "r²SCAN relaxation, 2 runs (72 atoms, 6 k-points): 87 s (7 steps) and 5.3 min (10 steps) on 4 vCPUs (Intel Xeon).", "r²SCAN single point with band energies, 3 runs (72 atoms, 6 k-points): from 3 s (bands at 12 k-points) to 4 s (bands at 33 k-points) on one H100 GPU, summing to 12 s.", "r²SCAN single point with band energies, 2 runs (72 atoms, 6 k-points): 31 s (bands at 17 k-points) and 76 s (bands at 45 k-points) on 16 vCPUs (AMD EPYC).", "r²SCAN single point with band energies (72 atoms, 6 k-points, bands at 17 k-points): 84 s on 4 vCPUs (Intel Xeon 6975P-C).", "Together these used 81 vCPU-minutes and 12 s of an H100."]}}